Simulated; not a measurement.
{"formula": "NiInZrTe3", "space_group": "P2_1/m", "property": "plasma frequency and Fermi velocity", "method": {"name": "r²SCAN+rVV10", "program": "The DFT code and BoltzTraP2 26.3.1", "known_error": "In our tests on 28 metals, its plasma frequencies missed the measured ones by 13% in the median and were mostly too high, most of all in the magnets Fe and FeSn, at 1.7 and 2.6 times the measured."}, "notes": ["BoltzTraP2 interpolated the bands from 180 irreducible k-points. The sums over the Fermi surface are at 300 K, without spin–orbit coupling. The plasma frequency is Drude's, unscreened. All electrons are taken to have one mean free path λ, which isn't calculated. Correlations that make electrons heavier are left out."], "structure": {"cell": {"a": 9.091, "b": 3.933, "c": 9.763, "beta": 111}, "sites": [["Ni", "2e", 0.0897, 0.25, 0.1037], ["In", "2e", 0.2254, 0.25, 0.7442], ["Zr", "2e", 0.7011, 0.25, 0.6753], ["Te", "2e", 0.0877, 0.25, 0.364], ["Te", "2e", 0.5476, 0.25, 0.3468], ["Te", "2e", 0.7908, 0.25, 0.9838]], "relaxed_in": "r²SCAN+rVV10", "starting_structure": "a calculated one from the Alexandria database"}, "values": {"plasma_frequency_eV": 1.85, "rms_fermi_velocity_1e5_m_per_s": 2.84, "resistivity_times_mean_free_path_1e-16_ohm_m2": 42.8, "lowest_plasma_frequency_eV": 1.13, "highest_plasma_frequency_eV": 2.72, "resistivity_times_mean_free_path_along_best_axis_1e-16_ohm_m2": 20.6, "resistivity_times_mean_free_path_along_worst_axis_1e-16_ohm_m2": 104}, "ground_state": {"method": "r²SCAN+rVV10", "program": "dft", "energy_above_hull_meV_per_atom": 89, "magnetic_order": "none"}, "notes_on_the_results": {"notes": ["The plasma frequency is 2.72 eV along b, 1.29 at 9° from the normal to the ab plane and 1.13 at 9° from a, with a root mean square of 1.85. On their own k-mesh, these sums have 0.44 states per eV and atom at the Fermi level.", "The resistivity times λ is 20.6 × 10⁻¹⁶ Ω m² along b, 84.1 at 11° from the normal to the ab plane and 104 at 11° from a, with a harmonic mean of 42.8."]}, "run_times": {"this_property": ["r²SCAN+rVV10 single point with band energies, 3 runs (12 atoms, 144 k-points): from 12 s (bands at 72 k-points) to 30 s (bands at 320 k-points) on 16 vCPUs (AMD EPYC), summing to 72 s.", "BoltzTraP2, band interpolation and Boltzmann transport, 2 runs (12 atoms, 6 bands): 2 s (72 irreducible k-points) and 2 s (180 irreducible k-points) on 4 vCPUs (AMD EPYC).", "Together these used 19 vCPU-minutes."]}}